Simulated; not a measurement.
{"formula": "BaBe8As6", "space_group": "R-3", "property": "band gap", "method": {"name": "HSE06, without phonons or spin–orbit coupling, but for the values that name the coupling", "program": "dft", "known_error": "In our tests on 27 semiconductors to which it gave under 1 eV, HSE06 missed the measured gap by 0.2 eV on average."}, "notes": ["HSE06's band edges were sought on its k-mesh, at points where the ground state's bands lie at or near their edges, and where its own levels pointed to a narrower gap. So a place that symmetry doesn't fix is usually taken from those bands, and is only rough.", "The change that spin–orbit coupling makes to the gap is from HSE06 made self-consistent with it.", "In our tests on 16 gaps under 4 eV, HSE06 with the coupling was 0.2 eV narrower than measured on average, and it can be 1 eV narrower in an ionic crystal.", "Coordinates of k are in the reciprocal axes of the conventional cell."], "values": {"band_gap_eV": 0.86, "gap_type": "indirect", "valence_top_at": "Γ", "conduction_bottom_at": "zone-boundary point k = (0.5, 0.5, 0)", "least_direct_gap_eV": 1.52, "least_direct_gap_at": "near k = (0.27, 0.61, 0.04)", "band_gap_with_spin_orbit_eV": 0.74, "least_direct_gap_with_spin_orbit_eV": 1.51}, "structure": {"cell": {"a": 9.737, "c": 9.759}, "sites": [["Ba", "3a", 0, 0, 0], ["Be", "6c", 0, 0, 0.3317], ["Be", "18f", 0.056, 0.2485, 0.4233], ["As", "18f", 0.053, 0.2458, 0.6595]], "relaxed_in": "r²SCAN", "starting_structure": "a calculated one from the Alexandria database"}, "ground_state": {"method": "r²SCAN", "program": "dft", "energy_above_hull_meV_per_atom": 71, "band_gap_eV": 0.65, "magnetic_order": "none"}, "run_times": {"this_property": ["HSE06 single point with band energies, 2 runs (15 atoms, bands at 6 k-points): 27 s (3×3×3 k-mesh) and 56 s (81 k-points) on 16 vCPUs (Intel Xeon).", "r²SCAN+SOC single point with band energies (15 atoms, 54 k-points, with a search for the band edges over many further k-points): 7 s on 16 vCPUs (Intel Xeon).", "HSE06+SOC single point with band energies (15 atoms, 3×3×3 k-mesh, bands at 2 k-points): 2.5 min on 16 vCPUs (Intel Xeon).", "Together these used 65 vCPU-minutes."]}}